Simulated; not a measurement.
{"material": "amorphous C₉₁H₉ at 3.464 g/cm³", "family": "covalent amorphous films", "design": {"base": "C", "second": "H", "second_percent": 9, "third": null, "third_percent": 0, "fourth": null, "fourth_percent": 0, "packing": 105}, "nominal_atomic_percent": {"C": 91.0, "H": 9.0}, "method": "One cell of this glass, which learned potentials quenched from the melt and DFT then relaxed. One cell's values scatter about the glass's. Springs hindered gas molecules from forming while it was hot, and where there is Si they also hinder any O from bonding to C or H. The density is an input. So fast a quench leaves far more dangling bonds than a real film has, and the composition may really crystallise or unmix. VASP then calculated the cells in r²SCAN+rVV10 at one k-point, without spin. A cell counts as relaxed if no force is over 0.15 eV/Å. A learned potential proposes how the ions follow a strain or a field, and directions in which it slides are pinned. That can leave one cell's modulus a fifth too high. The moduli are Voigt's averages, an upper bound. Neighbours are counted within 0.4 Å of the sum of their covalent radii but not across four-membered rings, and their means are over the atoms other than hydrogen. The mean bond length averages each kind of bond's median, and leaves out bonds to hydrogen. The formation energy is from the elements' crystals and molecules, whose runs had their own cutoff and k-meshes, with no correction. The electrons' responses are plain r²SCAN's. The spectrum is of independent electrons on a finer mesh, with the empty bands raised by HSE06's shift. The index is at 633 nm, from ε∞ in a finite field, with that spectrum's dispersion. A defect's absorption can pull a cell's index below √ε∞.", "check_against_measurements": {"summary": "Against measurements on deposited films, at their measured densities, this method's mean error, and its root-mean-square error in a change, were: Young's modulus 15% high and 31% (9 cases, and 4 with no value); index 31% high and 76% (10 cases, and 7 with no value); dielectric constant κ 4% low and 23% (13 cases, and 1 with no value). Over amorphous materials of all sorts, they were 1% high and 2% for 50 bond lengths, and 1% high and 13% for 53 coordination numbers. The index did no better than predicting no change. No formation energy or thermal conductivity was compared.", "properties": {"Young's modulus": {"bar": "missed, with an error in a change of 31%, against a bar of 22% and 143% for predicting no change", "least_change_taken_as_resolved": "37%"}, "dielectric constant κ": {"bar": "missed, with an error in a change of 23%, against a bar of 15% and 40% for predicting no change", "least_change_taken_as_resolved": "27%"}, "mean bond length": {"bar": "missed, with an error in a change of 2.7% among films, against a bar of 2% and 22% for predicting no change", "least_change_taken_as_resolved": "4%"}, "mean coordination number": {"bar": "missed, with an error in a change of 13% (15% among films), against a bar of 10% and 69% for predicting no change", "least_change_taken_as_resolved": "17%"}}, "failed": {"refractive index": "an error in a change of 76%, against a bar of 3.5% and 18% for predicting no change"}}, "atoms_in_the_cell": {"C": 100, "H": 10}, "density_g_per_cm3": 3.464, "youngs_modulus_gpa": 985.547, "mean_coordination": 3.88, "mean_bond_length_angstrom": 1.501, "formation_energy_ev_per_atom": 0.556, "pressure_gpa": 41.888, "bulk_modulus_gpa": 493.884, "shear_modulus_gpa": 422.106, "failures": [], "structure_from_the_learned_potential": {"cubic_cell_side_angstrom": 8.342, "positions_angstrom": {"C": [[0.186, 4.216, 5.531], [4.675, 7.773, 4.723], [4.191, 1.762, 5.333], [8.241, 4.082, 2.072], [0.822, 6.565, 1.059], [8.328, 0.433, 6.671], [5.019, 4.661, 2.518], [1.956, 2.512, 6.959], [0.416, 5.623, 5.218], [7.232, 6.72, 3.769], [7.795, 6.471, 5.948], [4.056, 6.898, 6.874], [5.839, 4.514, 1.273], [0.281, 4.051, 7.0], [1.837, 7.233, 7.309], [6.072, 8.187, 2.107], [3.776, 1.481, 1.48], [0.477, 2.612, 7.173], [2.655, 3.299, 2.923], [2.759, 4.916, 1.261], [5.692, 1.684, 4.908], [7.894, 6.345, 7.348], [1.898, 5.812, 5.458], [5.975, 0.233, 5.109], [6.766, 2.412, 5.827], [0.899, 6.215, 7.904], [1.295, 7.961, 4.923], [1.624, 2.457, 2.181], [6.627, 6.823, 2.452], [5.115, 7.78, 1.064], [7.589, 6.357, 1.312], [2.345, 6.523, 3.146], [6.993, 0.982, 1.911], [2.233, 1.172, 6.484], [1.849, 1.037, 4.986], [6.4, 2.394, 0.007], [4.04, 5.434, 4.883], [6.407, 6.008, 4.777], [3.882, 5.513, 6.431], [8.166, 1.82, 6.064], [8.006, 0.72, 3.059], [5.059, 5.416, 0.233], [7.285, 4.893, 1.237], [3.676, 5.951, 0.718], [5.369, 7.288, 7.141], [6.098, 8.278, 6.649], [3.99, 3.17, 5.715], [1.27, 0.832, 0.442], [1.724, 5.74, 2.011], [7.303, 1.339, 0.389], [5.173, 6.13, 2.78], [5.802, 3.004, 1.183], [5.388, 3.839, 3.666], [3.644, 7.78, 5.88], [4.953, 4.83, 7.201], [3.66, 3.971, 2.018], [7.303, 8.187, 4.361], [1.381, 0.307, 7.376], [8.247, 7.893, 5.494], [4.444, 0.605, 0.541], [3.696, 0.857, 6.443], [0.838, 2.078, 4.723], [0.22, 6.061, 3.806], [4.746, 3.387, 7.042], [6.06, 2.71, 7.101], [2.345, 1.706, 1.061], [4.336, 2.832, 1.168], [1.168, 7.234, 3.616], [2.658, 5.478, 4.229], [3.972, 2.697, 8.079], [3.206, 1.15, 4.336], [1.899, 4.033, 0.402], [4.667, 4.147, 4.831], [1.418, 4.837, 7.6], [6.5, 2.32, 2.376], [7.192, 3.704, 5.247], [0.281, 2.053, 0.256], [4.245, 6.852, 1.854], [3.754, 0.044, 3.764], [0.666, 8.154, 2.629], [2.551, 2.785, 8.252], [0.956, 8.032, 1.332], [3.266, 7.551, 2.68], [0.808, 4.955, 2.892], [4.24, 1.242, 7.731], [2.465, 4.915, 6.505], [0.399, 2.013, 3.264], [6.201, 4.539, 4.786], [5.576, 2.365, 3.524], [1.883, 4.235, 3.744], [2.181, 7.202, 5.812], [5.725, 6.815, 0.064], [7.703, 3.011, 2.893], [2.502, 3.507, 5.973], [5.021, 6.409, 4.332], [7.227, 0.193, 7.656], [3.141, 6.986, 8.043], [1.385, 3.464, 4.928], [7.148, 6.986, 0.019], [0.808, 3.263, 1.205]], "H": [[7.67, 4.424, 7.328], [3.141, 2.583, 3.603], [5.459, 0.162, 2.94], [2.648, 8.15, 2.035], [5.901, 5.091, 6.746], [4.643, 2.031, 3.171], [3.831, 1.198, 2.479], [7.524, 4.586, 0.251], [3.242, 7.916, 0.224], [7.446, 3.392, 3.911]]}}, "structure_relaxed_by_dft": {"cubic_cell_side_angstrom": 8.342, "positions_angstrom": {"C": [[0.18, 4.207, 5.552], [4.698, 7.78, 4.715], [4.196, 1.76, 5.342], [8.25, 4.087, 2.035], [0.81, 6.563, 1.066], [8.336, 0.419, 6.672], [5.02, 4.662, 2.52], [1.974, 2.496, 6.951], [0.403, 5.612, 5.223], [7.238, 6.709, 3.767], [7.749, 6.457, 5.928], [4.051, 6.904, 6.875], [5.837, 4.519, 1.271], [0.316, 4.024, 7.01], [1.821, 7.221, 7.305], [6.068, 8.19, 2.118], [3.793, 1.498, 1.492], [0.5, 2.593, 7.165], [2.66, 3.292, 2.922], [2.757, 4.91, 1.259], [5.696, 1.681, 4.904], [7.843, 6.296, 7.345], [1.89, 5.805, 5.459], [5.981, 0.23, 5.105], [6.766, 2.378, 5.825], [0.878, 6.205, 7.896], [1.28, 7.952, 4.91], [1.624, 2.454, 2.178], [6.631, 6.825, 2.455], [5.106, 7.779, 1.082], [7.585, 6.371, 1.308], [2.332, 6.514, 3.141], [6.988, 0.991, 1.92], [2.247, 1.159, 6.48], [1.843, 1.033, 4.966], [6.418, 2.411, 0.002], [4.041, 5.435, 4.885], [6.429, 6.005, 4.799], [3.881, 5.52, 6.433], [8.175, 1.804, 6.056], [8.001, 0.731, 3.067], [5.054, 5.424, 0.235], [7.281, 4.906, 1.221], [3.672, 5.95, 0.722], [5.357, 7.315, 7.153], [6.096, 8.288, 6.654], [3.992, 3.169, 5.719], [1.276, 0.828, 0.437], [1.725, 5.733, 2.007], [7.315, 1.345, 0.392], [5.186, 6.13, 2.783], [5.804, 3.016, 1.18], [5.393, 3.842, 3.675], [3.645, 7.779, 5.867], [4.955, 4.848, 7.197], [3.663, 3.972, 2.018], [7.31, 8.188, 4.356], [1.383, 0.297, 7.367], [8.239, 7.887, 5.489], [4.475, 0.624, 0.561], [3.706, 0.853, 6.444], [0.832, 2.077, 4.731], [0.217, 6.039, 3.804], [4.756, 3.402, 7.037], [6.086, 2.732, 7.092], [2.354, 1.696, 1.066], [4.335, 2.842, 1.165], [1.145, 7.213, 3.605], [2.646, 5.47, 4.23], [3.987, 2.699, 8.076], [3.205, 1.148, 4.343], [1.907, 4.028, 0.395], [4.67, 4.148, 4.833], [1.43, 4.834, 7.598], [6.498, 2.333, 2.372], [7.16, 3.701, 5.332], [0.295, 2.043, 0.247], [4.238, 6.847, 1.868], [3.753, 0.052, 3.774], [0.644, 8.15, 2.618], [2.561, 2.777, 8.247], [0.944, 8.036, 1.329], [3.257, 7.537, 2.701], [0.806, 4.944, 2.876], [4.255, 1.229, 7.743], [2.468, 4.915, 6.506], [0.386, 2.027, 3.279], [6.19, 4.531, 4.801], [5.585, 2.372, 3.532], [1.875, 4.227, 3.738], [2.169, 7.193, 5.807], [5.71, 6.831, 0.081], [7.701, 3.043, 2.888], [2.506, 3.502, 5.969], [5.03, 6.411, 4.327], [7.241, 0.178, 7.673], [3.136, 6.986, 8.048], [1.382, 3.459, 4.927], [7.139, 7.012, 0.014], [0.82, 3.26, 1.19]], "H": [[7.715, 4.347, 7.373], [3.149, 2.585, 3.593], [5.457, 0.173, 2.946], [2.666, 8.144, 2.051], [5.907, 5.12, 6.756], [4.646, 2.058, 3.172], [3.842, 1.197, 2.49], [7.494, 4.63, 0.216], [3.213, 7.91, 0.225], [7.444, 3.51, 3.811]]}}, "run_times": ["melt and quenches on learned NEPs in LAMMPS, and an anneal on PET-MAD-S 1.6, 6 runs (108 to 110 atoms): 6,392 to 7,489 s each on 4 vCPUs (AMD EPYC).", "r²SCAN+rVV10 relaxation in VASP, 6 runs (108 to 110 atoms): 338 to 1,140 s each on 16 vCPUs (AMD EPYC).", "r²SCAN response to a field in VASP, with no result: 229 s on 16 vCPUs (AMD EPYC).", "r²SCAN+rVV10 elastic constants in VASP, 6 runs (108 to 110 atoms): 714 to 1,072 s each on 16 vCPUs (AMD EPYC, Intel Xeon).", "HSE06 levels in VASP, 4 runs (108 to 110 atoms): 62 to 284 s each on 16 vCPUs (AMD EPYC, Intel Xeon).", "r²SCAN optical spectrum in VASP, 4 runs (108 to 110 atoms): 209 to 346 s each on 16 vCPUs (AMD EPYC, Intel Xeon).", "r²SCAN response to a field in VASP, 3 runs (109 to 110 atoms): 272 to 1,125 s each on 16 vCPUs (AMD EPYC, Intel Xeon).", "r²SCAN+rVV10 force constants in VASP, 2 runs (109 to 110 atoms): 323 to 748 s each on 16 vCPUs (AMD EPYC, Intel Xeon).", "r²SCAN+rVV10 force constants in VASP, with no result: 341 s on 16 vCPUs (AMD EPYC)."]}